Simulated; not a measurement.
{"series": "CH2CHCCH2* + O* → CH2CHCCH* + OH*, on the clean faces of conductors", "what_changes": "the face", "about": "These values are gathered from the members' own records, and the series may have further members that aren't given here. A pair of members is compared in the methods that have both. The methods disagree on it if two put it in opposite orders, each by more than any stated margin, and it's otherwise too close to tell if one is within that margin. Signs are counted likewise. A percentage is null where the mean size is within the margin. Agreement between methods doesn't show that they're right.", "quantities": [{"quantity": "the reaction's energy, in eV", "methods_and_checks": ["Plane-wave PAW DFT. rev-vdW-DF2 made the structures and vibrations, from starts that learned potentials proposed, and r²SCAN+rVV10, optB88-vdW and RPBE are single points on those structures. optB88-vdW is close kin to rev-vdW-DF2, so their agreement shows little, and RPBE has no dispersion, so it binds large fragments too weakly. A star marks what is adsorbed. Each fragment is alone in its cell on a clean face, where a film that grows is crowded and rough. Energies are electronic, with no zero-point energy unless they say so. Against 9 binding energies of H, O and small molecules on Ru, Rh and Ir, derived from measurements, the mean absolute error was 0.33 eV (29% of the mean size) in rev-vdW-DF2, 0.49 (43%) in r²SCAN+rVV10, 0.33 (29%) in optB88-vdW and 0.29 (25%) in RPBE. In rev-vdW-DF2, all of them were too strong. RPBE's error is mostly that of NH₃ and two alkanes, which it binds too weakly or not at all. In rev-vdW-DF2, 7 differences between them of over 0.2 eV (0.61 on average) were 25% off, and 100% had the right sign. So rev-vdW-DF2 missed our pass mark (0.2 eV and 25%, with differences under 50% off and 85% right in sign). Trends between faces are barely tested. No measured case had a halogen, a precursor or a large ligand, or was on Mo or a compound."], "members": [{"member": "Ir(211)", "rev-vdW-DF2": -0.2, "r²SCAN+rVV10": -0.34, "optB88-vdW": -0.06, "RPBE": 0.08}, {"member": "Mo(110)", "rev-vdW-DF2": 0.39, "r²SCAN+rVV10": 0.36, "optB88-vdW": 0.45, "RPBE": 0.42}, {"member": "Rh(211)", "rev-vdW-DF2": -0.61, "r²SCAN+rVV10": -0.76, "optB88-vdW": -0.54, "RPBE": -0.58}], "agreement": {"margin": 0.05, "all methods but RPBE": {"on_each_member's_sign": {"agree": 3, "disagree": 0}, "on_each_pair's_order": {"agree": 3, "disagree": 0}}, "all methods": {"on_each_member's_sign": {"agree": 2, "disagree": 1}, "on_each_pair's_order": {"agree": 3, "disagree": 0}}, "r²SCAN+rVV10 against rev-vdW-DF2": {"on_each_member's_sign": {"agree": 3, "disagree": 0}, "on_each_pair's_order": {"agree": 3, "disagree": 0}, "mean_difference": -0.107, "mean_absolute_difference_as_percent_of_the_mean_size": 26.7, "mean_absolute_difference_in_changes_between_members_as_percent_of_their_mean_size": 12.0}, "optB88-vdW against rev-vdW-DF2": {"on_each_member's_sign": {"agree": 3, "disagree": 0}, "on_each_pair's_order": {"agree": 3, "disagree": 0}, "mean_difference": 0.09, "mean_absolute_difference_as_percent_of_the_mean_size": 22.5, "mean_absolute_difference_in_changes_between_members_as_percent_of_their_mean_size": 8.0}, "RPBE against rev-vdW-DF2": {"on_each_member's_sign": {"agree": 2, "disagree": 1}, "on_each_pair's_order": {"agree": 3, "disagree": 0}, "mean_difference": 0.113, "mean_absolute_difference_as_percent_of_the_mean_size": 28.3, "mean_absolute_difference_in_changes_between_members_as_percent_of_their_mean_size": 25.0}}}, {"quantity": "the barrier, as the rise from the reactants to the highest of them, the top and the products, in eV", "methods_and_checks": ["Plane-wave PAW DFT. rev-vdW-DF2 made the structures and vibrations, from starts that learned potentials proposed, and r²SCAN+rVV10, optB88-vdW and RPBE are single points on those structures. optB88-vdW is close kin to rev-vdW-DF2, so their agreement shows little, and RPBE has no dispersion, so it binds large fragments too weakly. A star marks what is adsorbed. Each fragment is alone in its cell on a clean face, where a film that grows is crowded and rough. Energies are electronic, with no zero-point energy unless they say so. Against 15 barriers of small molecules on Ru, Rh, Ir and NiAl, derived from measurements (three are those of functionals that match molecular beams, one of them RPBE), the mean absolute error was 0.41 eV (46% of the mean size) in rev-vdW-DF2, 0.50 (55%) in r²SCAN+rVV10, 0.35 (39%) in optB88-vdW and 0.16 (18%) in RPBE. On average rev-vdW-DF2 put the 7 from the gas 0.56 eV (77%) too low, the 5 splittings on the surface 0.29 eV (31%) too low and the 3 recombinations 0.28 eV (22%) too high. In rev-vdW-DF2, 29 differences between them of over 0.2 eV (0.87 on average) were 58% off, and 86% had the right sign. So rev-vdW-DF2 missed our pass mark (0.2 eV and 25%, with differences under 50% off and 85% right in sign). RPBE met it. Trends between faces are barely tested. No measured case had a halogen, a precursor or a large ligand, or was on Mo or a silicide."], "members": [{"member": "Ir(211)", "rev-vdW-DF2": 1.69, "r²SCAN+rVV10": 1.74, "optB88-vdW": 1.81, "RPBE": 2.15}, {"member": "Mo(110)", "r²SCAN+rVV10": 1.6, "optB88-vdW": 1.66, "RPBE": 1.63}, {"member": "Rh(211)", "rev-vdW-DF2": 0.93, "r²SCAN+rVV10": 0.94, "optB88-vdW": 0.99, "RPBE": 1.11}]}]}